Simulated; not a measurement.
{"formula": "RbPbI3", "space_group": "Pnma", "property": "large polarons", "method": {"name": "r²SCAN+rVV10, by Fröhlich's model and Feynman's solution of it, from the band masses, the Born charges and the vibrations at Γ, with the response to a field in r²SCAN", "program": "dft", "known_error": "In our tests on six simple semiconductors and halides, the electrons' coupling lay within 20% of the value that follows from measurements in five (listed by Devreese, arXiv:cond-mat/0004497) and was half of it in CuCl (whose measured phonon we took from memory), and holes, edges of d or f bands and compounds of Pb, Bi or Po weren't tested."}, "notes": ["Spin–orbit coupling is left out. Where an edge is made of the levels of Pb or I, other than s levels, it can change that carrier's mass severalfold, and the other values change with the mass.", "Masses are in electron masses, at the polar phonons' energy from each band edge, and α is the Fröhlich coupling. The model leaves out short-range forces, which can trap a carrier whatever its α.", "Here k is in the reciprocal vectors of the cell that is given.", "The remaining notes are on the crystal's structure and ground state.", "Without spin–orbit coupling, the gap in r²SCAN+rVV10 of a halide of Tl or Pb is typically about 10% too narrow.", "With spin–orbit coupling a gap in r²SCAN+rVV10 is usually too narrow, so it needn't be nearer the real one than the gap without."], "caution": "Some of these results are doubtful; see the notes after them.", "structure": {"cell": {"a": 10.233, "b": 4.769, "c": 17.35}, "sites": [["Rb", "4c", 0.0866, 0.25, 0.1748], ["Pb", "4c", 0.3342, 0.25, 0.9412], ["I", "4c", 0.1917, 0.25, 0.7847], ["I", "4c", 0.3429, 0.25, 0.5104], ["I", "4c", 0.4722, 0.25, 0.1165]], "relaxed_in": "r²SCAN+rVV10", "starting_structure": "a calculated one from the Materials Project"}, "values": {"electron_frohlich_coupling": 3.72, "electron_polaron_binding_meV": 50, "electron_polaron_mass_m_e": null, "hole_frohlich_coupling": null, "hole_polaron_binding_meV": null, "hole_polaron_mass_m_e": null, "mean_longitudinal_polar_phonon_meV": 13}, "ground_state": {"method": "r²SCAN+rVV10", "program": "dft", "energy_above_hull_meV_per_atom": 0, "magnetic_order": "none"}, "notes_on_the_results": {"notes": ["ε∞ is 4.60 and ε₀ is 12.2, and 1/ε∞ − 1/ε₀, as a mean over directions, is 0.133. The longitudinal polar modes that screen most lie between 9 and 15 meV.", "Electrons, at the zone-boundary point k = (0.5, 0, 0): the conductivity mass is 0.50, and α uses ⟨√m⟩² = 0.75, over 2 bands. Summed over the polar modes, α is 3.72, and with a mean phonon of 13 meV the length √(ħ/2mω) is 20.1 Å. The polaron is bound by 49.7 meV, and its mass is 1.9. With the band's anisotropy, the coupling adds to the polaron's mass, to first order, as α = 5.51 would in a round band. The bands' mixing, which is left out, would make the polaron heavier. By direction and band, the masses run from about 0.21 to 13 or more, so one mass stands for them only roughly. The polaron's mass counts as no value, since at so strong a coupling it rises steeply with any error in α, and the carrier may trap itself.", "Holes, at a point near k = (0, 0.17, 0): the conductivity mass is 0.80, and α uses ⟨√m⟩² = 0.78. Summed over the polar modes, α is 3.87, and with a mean phonon of 13 meV the length √(ħ/2mω) is 19.7 Å. The polaron is bound by 51.9 meV, and its mass is 2.0. None of these numbers for the holes counts as a value, since in r²SCAN+rVV10 another valley at a point near k = (0.32, 0, 0), or a flat stretch of the band, lies within 0.05 eV of their edge, and the model leaves that out.", "Each band within 0.12 eV of an edge is calculated out to 0.4 Å⁻¹ from it, and interpolated smoothly between the calculated directions. The conductivity mass is from the carriers' mean squared speed in those bands, by Boltzmann's weights. Their kT is set to two fifths of the phonons' energy, so that a parabolic band's current would be carried at that energy.", "For the coupling and the range of masses, a band is taken as a parabola in each direction, which understates α and the polaron's mass where it flattens further out. Where it doesn't reach the phonons' energy, the parabola is fitted where it comes nearest to that, and is rough. In the coupling, a split-off band counts by its Boltzmann factor at 300 K, or is left out if it's over 0.04 eV away and flat in some direction. A polaron's mass is the conductivity mass times the factor that Feynman's whole solution gives for the ellipsoid that best fits its band.", "The lowest vibration at Γ, at 16 cm⁻¹, is too near zero to tell whether the crystal would distort.", "The remaining notes are on the crystal's structure and ground state.", "The ground state's band edges weren't searched for again with spin–orbit coupling, so its gap with that may be too wide."]}, "run_times": {"this_property": ["r²SCAN+rVV10 finite-difference Γ-point phonons with their ground state (20 atoms, 20 k-points): 1.8 min on 16 vCPUs (AMD EPYC).", "r²SCAN DFPT permittivity and Born charges with their ground state (20 atoms, 20 k-points, further k-points of its own for the field's response): 63 s on 16 vCPUs (AMD EPYC).", "r²SCAN+rVV10 single point with band energies, 4 runs (20 atoms, 12 k-points): from 12 s (bands at 7 k-points) to 34 s (bands at 99 k-points) on 16 vCPUs, summing to 86 s.", "r²SCAN+rVV10 single point with band energies (20 atoms, 12 k-points, bands at 1 k-point): 19 s on 4 vCPUs (Intel Xeon).", "r²SCAN+rVV10 single point with band energies (20 atoms, 12 k-points, bands at 169 k-points): 39 s on 16 vCPUs (Intel Xeon).", "Together these used 80 vCPU-minutes."]}}